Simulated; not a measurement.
{"formula": "LuCoC2", "space_group": "Amm2", "property": "relaxed structure and ground state", "method": {"name": "PBE", "program": "dft", "in_general": "The crystal is relaxed with density functional theory in a plane-wave PAW code, using PBE, a GGA functional, with spin. DFT starts from a learned potential's guess (PET-MAD or PET-OMat) where that lies near the starting structure, and from the starting structure too where the guess goes far. A few collinear magnetic orders are tried wherever a moment survives, and the relaxation keeps the starting symmetry unless such an order lowers it. All this is at 0 K, for perfectly ordered crystals, without zero-point energy, spin–orbit coupling, a Hubbard U or long-range dispersion forces."}, "values": {"volume_Å3_per_atom": 11.47, "density_g_per_cm3": 9.33, "formation_energy_eV_per_atom": -0.325, "band_gap_eV": 0.0, "magnetic_order": "none"}, "structure": {"cell": {"a": 3.454, "b": 4.476, "c": 5.937}, "sites": [["Lu", "2a", 0, 0, 0], ["Co", "2b", 0.5, 0, 0.3822], ["C", "4e", 0.5, 0.1542, 0.6935]], "relaxed_in": "PBE", "starting_structure": "a calculated one from the Materials Project", "before_relaxation": {"space_group": "Amm2", "cell": {"a": 3.413, "b": 4.445, "c": 5.909}, "sites": [["Lu", "2a", 0, 0, 0], ["Co", "2b", 0.5, 0, 0.3832], ["C", "4e", 0.5, 0.1548, 0.6931]]}}, "notes_on_the_results": {"notes": ["Relaxed LuCoC₂: space group Amm2, 4 atoms in the primitive cell, 11.47 Å³ per atom, 9.33 g/cm³", "Neighbours: Lu has 8 C (4 at 2.59 and 4 at 2.60 Å) and 6 Co (2 at 2.85 and 4 at 2.91 Å). Co has 4 C (2 at 1.91 and 2 at 1.97 Å) and 6 Lu (2 at 2.85 and 4 at 2.91 Å). C has 1 C at 1.38 Å, 2 Co at 1.91 and 1.97 Å and 4 Lu (2 at 2.59 and 2 at 2.60 Å). The shortest Lu–Lu distance is 3.45 Å and Co–Co 3.45 Å.", "Formation energy: −0.325 eV per atom, from hcp Lu (space group P6_3/mmc), ferromagnetic hcp Co (space group P6_3/mmc) and graphite (space group P6_3/mmc).", "Magnetism: no moments. No lower state came from starting with parallel or opposed spins.", "Band gap (PBE): none, so it is a metal. The density of states at the Fermi level, averaged over about 0.1 eV, is 0.42 per eV per atom."]}, "run_times": {"this_calculation": ["PBE single point, 11 runs: from 4 s (4 atoms, 800 k-points, light settings) to 20 s (8 atoms, 320 k-points, spin-polarised, light settings) on 4 vCPUs (AMD EPYC), summing to 97 s.", "PBE relaxation (4 atoms, 900 k-points, 6 steps): 11 s on 4 vCPUs (AMD EPYC).", "PBE relaxation (4 atoms, 4,500 k-points, 5 steps): 47 s on 16 vCPUs (Intel Xeon).", "PBE single point with band energies (4 atoms, 972 k-points, bands at 726 k-points): 15 s on 4 vCPUs (AMD EPYC).", "Together these used 21 vCPU-minutes."]}}